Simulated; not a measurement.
{"fragment": "BH", "formula": "BH", "face": "Ru(10-11)", "about": "Part of a network of reactions for the thermal atomic layer deposition of Ru on itself. The slab was cut from the crystal at rev-vdW-DF2's lattice (a = 2.711, c = 4.276 Å), and is 6.5 Å thick, with its lowest 50% of atoms held. In rev-vdW-DF2 its surface energy is 10% above that of the lowest face that was tried, (0001). In rev-vdW-DF2's tests of this slab with Cl, CO and an adatom, a finer k-mesh than the energies' moved an energy of adsorption by up to 0.02 eV (1.0%), a wider cell (where the site was the same) by 0.008 eV (0.4%), and more held layers by 0.09 eV (4.8%), where the percentages are of those energies' mean size.", "method": "Plane-wave PAW DFT. rev-vdW-DF2 made the structures and vibrations, from starts that learned potentials proposed, and r²SCAN+rVV10, optB88-vdW and RPBE are single points on those structures. optB88-vdW is close kin to rev-vdW-DF2, so their agreement shows little, and RPBE has no dispersion, so it binds large fragments too weakly. A star marks what is adsorbed. Each fragment is alone in its cell on a clean face, where a film that grows is crowded and rough. Energies are electronic, with no zero-point energy unless they say so. The slab is Ru56, with its lowest 28 atoms held, in a cell of 0.93 nm² by 22.5 Å, with a dipole correction. Its k-mesh is 2×2 shifted for structures and 3×3 for energies, which are extrapolated from a Gaussian smearing of 0.2 eV. Each energy had a search for lower electronic states. rev-vdW-DF2's also tested for a magnet, and the other methods have spin only where it found one. Free molecules and solids were relaxed in rev-vdW-DF2 too, in cells and meshes of their own, and each method has one cutoff for them and the slab. Atoms count as bonded within 1.22 times the sum of their covalent radii plus 0.1 Å, and hollows of different stacking aren't told apart. Wavenumbers are with the slab held still, so by the reduced mass the stretch of a bond to one of its atoms is too low, by up to about half where that atom is much the lighter.", "search": "The learned potential PET-MAD relaxed 32 starts, which were made by docking it at random sites. It then tried 16 changes to the lowest. Another learned potential relaxed 48 more starts. DFT relaxed 4 of the proposed structures.", "known_errors": ["Against 9 binding energies of H, O and small molecules on Ru, Rh and Ir, derived from measurements, the mean absolute error was 0.33 eV (29% of the mean size) in rev-vdW-DF2, 0.49 (43%) in r²SCAN+rVV10, 0.33 (29%) in optB88-vdW and 0.29 (25%) in RPBE. In rev-vdW-DF2, all of them were too strong. RPBE's error is mostly that of NH₃ and two alkanes, which it binds too weakly or not at all. In rev-vdW-DF2, 7 differences between them of over 0.2 eV (0.61 on average) were 25% off, and 100% had the right sign. So rev-vdW-DF2 missed our pass mark (0.2 eV and 25%, with differences under 50% off and 85% right in sign). Trends between faces are barely tested. No measured case had a halogen, a precursor or a large ligand, or was on Mo or a compound.", "A random 75 early fragments were searched again, about three times as hard and from another seed. In rev-vdW-DF2 that found a state over 0.1 eV lower (3% of a mean formation energy) in 6 of them, by at most 0.8 eV. The larger ones among them had had about 50 to 65 starts on PET-MAD, where later ones have 112."], "formation_energy_eV": {"reaction": "BH3(g) → BH* + H2(g)", "rev-vdW-DF2": -2.44, "r²SCAN+rVV10": -2.63, "optB88-vdW": -2.25, "RPBE": -2.09, "range": "0.54 eV, 23% of their mean size (0.38 eV without RPBE)", "signs": "agree"}, "in_rev-vdW-DF2": {"bonded": "B to 4 Ru", "bonds_to_the_slab_Å": {"B1–Ru(s)": [2.18, 2.18, 2.21, 2.21]}, "own_bonds_Å": {"B1–H2": 1.22}, "bader_charge_e": -0.14, "bader_charges_e": {"B1": 0.37, "H2": -0.52}, "work_function_eV": {"clean": 5.2, "with_it": 5.27}, "d_band_centre_of_the_bonded_atoms_when_clean_eV": -1.38, "largest_move_of_a_slab_atom_Å": 0.05, "wavenumbers_cm-1": "376 382 416 439 464 2393", "poses_and_their_eV_above_it_on_the_structures_mesh": [["B to 4 Ru", 0.0], ["B to 4 Ru; H to 1 Ru", 0.01], ["B to 5 Ru; H to 2 Ru", 0.02], ["B to 5 Ru; H to 2 Ru", 0.06]], "structure_Å": "B1 0.00 0.00 0.95; H2 0.00 -0.02 2.17; Ru(s) 1.29 1.34 -0.24; Ru(s) 1.29 -1.34 -0.24; Ru(s) -1.40 1.39 0.02; Ru(s) -1.40 -1.39 0.03"}, "run_times": ["a search for a fragment's poses with the learned potential PET-MAD (58 atoms): 87 s on 16 vCPUs (AMD EPYC).", "relaxations with a learned potential, and not DFT (58 atoms): 5 s on one shared H100.", "rev-vdW-DF2 relaxation of a slab, 5 runs (56 to 58 atoms): 27 to 56 s each on 16 vCPUs (AMD EPYC, Intel Xeon).", "rev-vdW-DF2 single point on a slab, with a search for lower electronic states, 3 runs (56 to 58 atoms): 19 to 410 s each on 16 vCPUs (AMD EPYC, Intel Xeon).", "r²SCAN+rVV10 single point on a slab, with a search for lower electronic states, 2 runs (56 to 58 atoms): 134 s each on 16 vCPUs (AMD EPYC).", "optB88-vdW single point on a slab, with a search for lower electronic states, 2 runs (56 to 58 atoms): 45 to 112 s each on 16 vCPUs (AMD EPYC, Intel Xeon).", "RPBE single point on a slab, with a search for lower electronic states, 2 runs (56 to 58 atoms): 65 to 137 s each on 16 vCPUs (Intel Xeon).", "rev-vdW-DF2 force constants of an adsorbate by finite differences in the DFT code (58 atoms): 238 s on 16 vCPUs (Intel Xeon)."]}